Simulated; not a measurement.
{"formula": "HfZr2Fe4As4", "space_group": "Pm", "property": "band gap", "method": {"name": "HSE06, without phonons or spin–orbit coupling", "program": "dft", "known_error": "In our tests HSE06 closed several narrow gaps, of up to 0.3 eV, and an optical one of 0.75 eV. A zero can also be false where the real crystal has a lower symmetry."}, "notes": ["The run keeps the crystal's symmetry, so it could miss a gap that needs orbitals or charges to order.", "The remaining notes are on the crystal's structure and ground state.", "r²SCAN puts the magnetic metals Cr, Fe and Co too low in energy beside many of their compounds, so one that has been made can seem unstable, most of all where that element is among its competing phases.", "r²SCAN can give a metal moments that are too large, or that the real one lacks, and can choose the wrong order."], "values": {"band_gap_eV": 0.0}, "structure": {"cell": {"a": 6.518, "b": 3.711, "c": 7.62, "beta": 89.78}, "sites": [["Hf", "1a", 0, 0, 0], ["Zr", "1a", 0.4914, 0, 0.843], ["Zr", "1b", 0.5865, 0.5, 0.4952], ["Fe", "1a", 0.4396, 0, 0.2279], ["Fe", "1a", 0.9191, 0, 0.6187], ["Fe", "1b", 0.1767, 0.5, 0.7201], ["Fe", "1b", 0.6712, 0.5, 0.1244], ["As", "1a", 0.2767, 0, 0.5204], ["As", "1a", 0.8181, 0, 0.3074], ["As", "1b", 0.2906, 0.5, 0.0545], ["As", "1b", 0.7988, 0.5, 0.8105]], "relaxed_in": "r²SCAN", "starting_structure": "a calculated one from the Open Quantum Materials Database"}, "ground_state": {"method": "r²SCAN", "program": "dft", "energy_above_hull_meV_per_atom": 95, "band_gap_eV": 0.0, "band_gap_with_spin_orbit_eV": 0.0, "magnetic_order": "antiferromagnetic"}, "run_times": {"this_property": ["HSE06 single point with band energies (22 atoms, 40 k-points, bands at 14 k-points, spin-polarised): 2.5 min on 32 vCPUs (AMD EPYC).", "HSE06 single point (22 atoms, 40 k-points, spin-polarised): 97 s on 16 vCPUs (AMD EPYC).", "Together these used 1.7 vCPU-hours."]}}